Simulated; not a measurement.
{"formula": "NaSn2As2", "space_group": "R-3m", "property": "relaxed structure and formation energy", "method": {"name": "r²SCAN+rVV10", "program": "dft", "known_error": "On layered crystals in our tests, it missed measured formation enthalpies by 0.08 eV per atom and volumes by 1.9% on average. Its competing phases and elements may have used one too. Put on one zero, their energies agreed within 0.13 meV per atom in nine of ten, but about one magnetic run in fifty ended in another state."}, "notes": ["A learned potential took the relaxation's first steps, and DFT finished it. No distortion of lower symmetry was looked for, except any that an order of spins or orbitals brings, so the crystal may be unstable against one.", "The values with spin–orbit coupling rest on a further run, with no atom moved. All the others leave it out.", "The hull is built from a list of measured and predicted phases of these elements, in the same method. Most of those were relaxed by a learned potential and then loosely by DFT, which in a few left the potential's cell as it was.", "The states at the Fermi level are averaged over about 0.1 eV.", "The formation energy is relative to bcc Na, grey Sn and grey As.", "Our list of phases has no other structure of this formula, so none was compared."], "structure": {"cell": {"a": 4.011, "c": 27.405}, "sites": [["Na", "3a", 0, 0, 0], ["Sn", "6c", 0, 0, 0.211], ["As", "6c", 0, 0, 0.4063]], "relaxed_in": "r²SCAN+rVV10", "before_relaxation": {"source": "a measured one from the Crystallography Open Database", "space_group": "R-3m", "cell": {"a": 4.006, "c": 27.581}, "sites": [["Na", "3a", 0, 0, 0], ["Sn", "6c", 0, 0, 0.2103], ["As", "6c", 0, 0, 0.4074]]}}, "values": {"formation_energy_eV_per_atom": -0.325, "energy_above_hull_meV_per_atom": 0, "cohesive_energy_eV_per_atom": 3.16, "band_gap_eV": 0.0, "states_at_fermi_level_per_eV_per_atom": 0.3, "unenhanced_sommerfeld_coefficient_mJ_per_K2_per_mol_of_atoms": 0.72, "density_g_per_cm3": 5.35, "volume_Å3_per_atom": 25.45, "magnetic_order": "none", "formation_energy_with_spin_orbit_eV_per_atom": -0.322, "band_gap_with_spin_orbit_eV": 0.0, "states_at_fermi_level_with_spin_orbit_per_eV_per_atom": 0.31, "dimensions_of_bonding": 2, "is_polar": false, "nearest_neighbours_Å": {"Sn–As": 2.68, "Na–As": 3.06}, "neighbours": {"Na": "6 As at 3.06 Å [NaAs₆ octahedron, angles 82 to 98°]", "Sn": "3 As at 2.68 Å and 3 Sn at 3.35 Å", "As": "3 Sn at 2.68 Å and 3 Na at 3.06 Å"}, "lowest_mixture_of_other_formulas": [{"formula": "NaSn3As3", "space_group": "Pnma", "share_of_atoms": 0.7, "formation_energy_eV_per_atom": -0.253, "structure_is_by_analogy": true}, {"formula": "NaSnAs", "space_group": "P6_3mc", "share_of_atoms": 0.3, "formation_energy_eV_per_atom": -0.414, "structure_is_by_analogy": true}], "energy_above_that_mixture_meV_per_atom": -24}, "measured": ["Measured at an unlisted temperature: a = 4.006 Å and c = 27.581 Å (Asbrand et al., Zeitschrift für anorganische und allgemeine Chemie, 1995; COD 1008731). The relaxed volume is 0.4% smaller. In the measured cell, the relaxed fractional coordinates put every atom within 0.03 Å of its measured place.", "The measured Debye temperature is 205 K, from the low-temperature heat capacity, on single crystals (Goto et al., arXiv:1709.08899, 2017).", "The measured superconducting critical temperature is 1.3 K, by resistivity and specific heat, on single crystals (Goto et al., arXiv:1709.08899, 2017).", "The measured Sommerfeld coefficient is 3.97 mJ/K² per mole of formula units, by relaxation calorimetry, on single crystals (Goto et al., arXiv:1709.08899, 2017).", "Measured: Sommerfeld coefficient 0.794 mJ/(K² mol of atoms) (by relaxation calorimetry, on single crystals).", "Measured: band gap 0 eV (metallic, no gap).", "Measured: volume 25.55 Å³/atom (diffraction)."], "notes_on_the_results": {"notes": ["The strongest bonds, judged by their lengths, form layers, and the shortest contact between those is Sn–Sn at 3.35 Å.", "The relaxed crystal is itself among the listed phases, one from the Materials Project, and the Materials Project or the COD lists a sample in its space group.", "No moments survive from a start with parallel spins."]}, "run_times": {"relaxation_and_ground_state": ["r²SCAN+rVV10 single point, 3 runs (5 atoms): from 3 s (338 k-points, light settings) to 12 s (100 k-points, spin-polarised) on 4 vCPUs, summing to 20 s.", "r²SCAN+rVV10 relaxation, 2 runs (5 atoms): 10 s (392 k-points, 7 steps) and 39 s (784 k-points, 6 steps) on 4 vCPUs (Intel Xeon).", "r²SCAN+rVV10 single point with band energies (5 atoms, 432 k-points, bands at 208 k-points): 21 s on 4 vCPUs (Intel Xeon Platinum 8488C).", "r²SCAN+rVV10 single point with density of states (5 atoms, 196 k-points, 1,568-point k-mesh for the density of states): 20 s on 4 vCPUs (AMD EPYC 7R43).", "r²SCAN+rVV10+SOC single point with density of states (5 atoms, 196 k-points, 1,568-point k-mesh for the density of states): 3 s on one H100 GPU.", "Together these used 7.3 vCPU-minutes and 3 s of an H100."]}}